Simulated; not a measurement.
{"series": "recombinative desorption, as the top layers change (reaction: H* + H* → H₂(g); crystal: Si; face: (001)-2×1; cover of the other sites: none; site: neighbouring atoms of two dimers in one row)", "what_changes": "the top layers", "about": "These values are gathered from the members' own records, and the series may have further members that aren't given here. A pair of members is compared in the methods that have both. The methods disagree on it if two put it in opposite orders, each by more than any stated margin, and it's otherwise too close to tell if one is within that margin. Signs are counted likewise. A percentage is null where the mean size is within the margin. Agreement between methods doesn't show that they're right.", "quantities": [{"quantity": "the barrier from the lowest earlier minimum on the surface to the saddle, in eV", "methods_and_checks": ["Plane-wave PAW DFT on slabs in the DFT code, with no zero-point terms. A learned potential proposed the structures, r²SCAN+rVV10 converged them, and any other method is a single point on those. This sort of step missed our check against measurements. Against 6 measured barriers to the desorption of H₂ from Si, Ge and diamond, and of HCl and HBr from Ge, with zero-point terms added and the lowest of our mechanisms for each, r²SCAN+rVV10 was off by 0.33 eV on average (15% of their mean size), and too high in 4. On the same structures the error was 0.34 eV (15%) in HSE06-D3(BJ), 0.43 eV (19%) in rev-vdW-DF2, 0.49 eV (21%) in RPBE. Of 8 differences over 0.3 eV between those cases, r²SCAN+rVV10 had the right sign in 8, and was off by 0.63 eV (39%) on average. Most of the references rest on desorption peaks with an assumed prefactor, and are uncertain by about 15%. The largest misses, on diamond, are each for one mechanism. RPBE has no dispersion term, so can put a state that dispersion binds, as it does a large adsorbed molecule, far too high. The methods' agreement is therefore also counted without it."], "members": [{"member": "the crystal's own, at neighbouring atoms of two dimers in one row (Si–H and Si–H)", "note": "Its own record lists a doubt. In one of its states a bare dimer is flat, and the methods disagree on what that costs.", "r²SCAN+rVV10": 2.26, "HSE06-D3(BJ)": 2.23, "rev-vdW-DF2": 2.01, "RPBE": 2.06}, {"member": "with its top layer of Ge, at neighbouring atoms of two dimers in one row (Ge–H and Ge–H)", "note": "Its own record lists a doubt.", "r²SCAN+rVV10": 1.5, "HSE06-D3(BJ)": 1.57, "rev-vdW-DF2": 1.28, "RPBE": 1.32}, {"member": "with its top three layers of Ge, at neighbouring atoms of two dimers in one row (Ge–H and Ge–H)", "note": "Its own record lists a doubt. The program warned of one of its states in HSE06-D3(BJ).", "r²SCAN+rVV10": 1.86, "HSE06-D3(BJ)": 2.04, "rev-vdW-DF2": 1.16, "RPBE": 1.11}, {"member": "with its top two layers of Ge, at neighbouring atoms of two dimers in one row (Ge–H and Ge–H)", "r²SCAN+rVV10": 1.41, "HSE06-D3(BJ)": 1.49, "rev-vdW-DF2": 1.18, "RPBE": 1.21}], "agreement": {"margin": 0.03, "all methods but RPBE": {"on_each_member's_sign": {"agree": 4, "disagree": 0}, "on_each_pair's_order": {"agree": 4, "disagree": 1, "too_close_to_tell": 1}}, "all methods": {"on_each_member's_sign": {"agree": 4, "disagree": 0}, "on_each_pair's_order": {"agree": 4, "disagree": 2}}, "HSE06-D3(BJ) against r²SCAN+rVV10": {"on_each_member's_sign": {"agree": 4, "disagree": 0}, "on_each_pair's_order": {"agree": 6, "disagree": 0}, "mean_difference": 0.075, "mean_absolute_difference_as_percent_of_the_mean_size": 5.1, "mean_absolute_difference_in_changes_between_members_as_percent_of_their_mean_size": 22.0}, "rev-vdW-DF2 against r²SCAN+rVV10": {"on_each_member's_sign": {"agree": 4, "disagree": 0}, "on_each_pair's_order": {"agree": 4, "disagree": 1, "too_close_to_tell": 1}, "mean_difference": -0.35, "mean_absolute_difference_as_percent_of_the_mean_size": 19.9, "mean_absolute_difference_in_changes_between_members_as_percent_of_their_mean_size": 50.2}, "RPBE against r²SCAN+rVV10": {"on_each_member's_sign": {"agree": 4, "disagree": 0}, "on_each_pair's_order": {"agree": 4, "disagree": 2}, "mean_difference": -0.332, "mean_absolute_difference_as_percent_of_the_mean_size": 18.9, "mean_absolute_difference_in_changes_between_members_as_percent_of_their_mean_size": 58.8}}}, {"quantity": "the largest rise on the whole way from the reactants to the products, any desorption included, in eV", "methods_and_checks": ["Plane-wave PAW DFT on slabs in the DFT code, with no zero-point terms. A learned potential proposed the structures, r²SCAN+rVV10 converged them, and any other method is a single point on those. This sort of step missed our check against measurements. Against 6 measured barriers to the desorption of H₂ from Si, Ge and diamond, and of HCl and HBr from Ge, with zero-point terms added and the lowest of our mechanisms for each, r²SCAN+rVV10 was off by 0.33 eV on average (15% of their mean size), and too high in 4. On the same structures the error was 0.34 eV (15%) in HSE06-D3(BJ), 0.43 eV (19%) in rev-vdW-DF2, 0.49 eV (21%) in RPBE. Of 8 differences over 0.3 eV between those cases, r²SCAN+rVV10 had the right sign in 8, and was off by 0.63 eV (39%) on average. Most of the references rest on desorption peaks with an assumed prefactor, and are uncertain by about 15%. The largest misses, on diamond, are each for one mechanism. RPBE has no dispersion term, so can put a state that dispersion binds, as it does a large adsorbed molecule, far too high. The methods' agreement is therefore also counted without it."], "members": [{"member": "the crystal's own, at neighbouring atoms of two dimers in one row (Si–H and Si–H)", "note": "Its own record lists a doubt. In one of its states a bare dimer is flat, and the methods disagree on what that costs.", "r²SCAN+rVV10": 2.26, "HSE06-D3(BJ)": 2.23, "rev-vdW-DF2": 2.01, "RPBE": 2.06}, {"member": "with its top layer of Ge, at neighbouring atoms of two dimers in one row (Ge–H and Ge–H)", "note": "Its own record lists a doubt.", "r²SCAN+rVV10": 1.5, "HSE06-D3(BJ)": 1.57, "rev-vdW-DF2": 1.28, "RPBE": 1.32}, {"member": "with its top three layers of Ge, at neighbouring atoms of two dimers in one row (Ge–H and Ge–H)", "note": "Its own record lists a doubt. The program warned of one of its states in HSE06-D3(BJ).", "r²SCAN+rVV10": 1.86, "HSE06-D3(BJ)": 2.04, "rev-vdW-DF2": 1.16, "RPBE": 1.11}, {"member": "with its top two layers of Ge, at neighbouring atoms of two dimers in one row (Ge–H and Ge–H)", "r²SCAN+rVV10": 1.41, "HSE06-D3(BJ)": 1.49, "rev-vdW-DF2": 1.18, "RPBE": 1.21}], "agreement": {"margin": 0.03, "all methods but RPBE": {"on_each_member's_sign": {"agree": 4, "disagree": 0}, "on_each_pair's_order": {"agree": 4, "disagree": 1, "too_close_to_tell": 1}}, "all methods": {"on_each_member's_sign": {"agree": 4, "disagree": 0}, "on_each_pair's_order": {"agree": 4, "disagree": 2}}, "HSE06-D3(BJ) against r²SCAN+rVV10": {"on_each_member's_sign": {"agree": 4, "disagree": 0}, "on_each_pair's_order": {"agree": 6, "disagree": 0}, "mean_difference": 0.075, "mean_absolute_difference_as_percent_of_the_mean_size": 5.1, "mean_absolute_difference_in_changes_between_members_as_percent_of_their_mean_size": 22.0}, "rev-vdW-DF2 against r²SCAN+rVV10": {"on_each_member's_sign": {"agree": 4, "disagree": 0}, "on_each_pair's_order": {"agree": 4, "disagree": 1, "too_close_to_tell": 1}, "mean_difference": -0.35, "mean_absolute_difference_as_percent_of_the_mean_size": 19.9, "mean_absolute_difference_in_changes_between_members_as_percent_of_their_mean_size": 50.2}, "RPBE against r²SCAN+rVV10": {"on_each_member's_sign": {"agree": 4, "disagree": 0}, "on_each_pair's_order": {"agree": 4, "disagree": 2}, "mean_difference": -0.332, "mean_absolute_difference_as_percent_of_the_mean_size": 18.9, "mean_absolute_difference_in_changes_between_members_as_percent_of_their_mean_size": 58.8}}}, {"quantity": "the reaction energy, in eV", "methods_and_checks": ["Plane-wave PAW DFT on slabs in the DFT code, with no zero-point terms. A learned potential proposed the structures, r²SCAN+rVV10 converged them, and any other method is a single point on those. This sort of step missed our check against measurements. Against 6 measured barriers to the desorption of H₂ from Si, Ge and diamond, and of HCl and HBr from Ge, with zero-point terms added and the lowest of our mechanisms for each, r²SCAN+rVV10 was off by 0.33 eV on average (15% of their mean size), and too high in 4. On the same structures the error was 0.34 eV (15%) in HSE06-D3(BJ), 0.43 eV (19%) in rev-vdW-DF2, 0.49 eV (21%) in RPBE. Of 8 differences over 0.3 eV between those cases, r²SCAN+rVV10 had the right sign in 8, and was off by 0.63 eV (39%) on average. Most of the references rest on desorption peaks with an assumed prefactor, and are uncertain by about 15%. The largest misses, on diamond, are each for one mechanism. RPBE has no dispersion term, so can put a state that dispersion binds, as it does a large adsorbed molecule, far too high. The methods' agreement is therefore also counted without it."], "members": [{"member": "the crystal's own, at neighbouring atoms of two dimers in one row (Si–H and Si–H)", "note": "Its own record lists a doubt. In one of its states a bare dimer is flat, and the methods disagree on what that costs.", "r²SCAN+rVV10": 1.97, "HSE06-D3(BJ)": 1.86, "rev-vdW-DF2": 1.51, "RPBE": 1.38}, {"member": "with its top layer of Ge, at neighbouring atoms of two dimers in one row (Ge–H and Ge–H)", "note": "Its own record lists a doubt.", "r²SCAN+rVV10": 0.99, "HSE06-D3(BJ)": 0.91, "rev-vdW-DF2": 0.49, "RPBE": 0.31}, {"member": "with its top three layers of Ge, at neighbouring atoms of two dimers in one row (Ge–H and Ge–H)", "note": "Its own record lists a doubt.", "r²SCAN+rVV10": 0.95, "HSE06-D3(BJ)": 0.91, "rev-vdW-DF2": 0.58, "RPBE": 0.41}, {"member": "with its top two layers of Ge, at neighbouring atoms of two dimers in one row (Ge–H and Ge–H)", "r²SCAN+rVV10": 0.95, "HSE06-D3(BJ)": 0.9, "rev-vdW-DF2": 0.58, "RPBE": 0.4}], "agreement": {"margin": 0.03, "all methods but RPBE": {"on_each_member's_sign": {"agree": 4, "disagree": 0}, "on_each_pair's_order": {"agree": 3, "disagree": 2, "too_close_to_tell": 1}}, "all methods": {"on_each_member's_sign": {"agree": 4, "disagree": 0}, "on_each_pair's_order": {"agree": 3, "disagree": 2, "too_close_to_tell": 1}}, "HSE06-D3(BJ) against r²SCAN+rVV10": {"on_each_member's_sign": {"agree": 4, "disagree": 0}, "on_each_pair's_order": {"agree": 3, "disagree": 0, "too_close_to_tell": 3}, "mean_difference": -0.07, "mean_absolute_difference_as_percent_of_the_mean_size": 5.8, "mean_absolute_difference_in_changes_between_members_as_percent_of_their_mean_size": 7.7}, "rev-vdW-DF2 against r²SCAN+rVV10": {"on_each_member's_sign": {"agree": 4, "disagree": 0}, "on_each_pair's_order": {"agree": 3, "disagree": 2, "too_close_to_tell": 1}, "mean_difference": -0.425, "mean_absolute_difference_as_percent_of_the_mean_size": 35.0, "mean_absolute_difference_in_changes_between_members_as_percent_of_their_mean_size": 15.5}, "RPBE against r²SCAN+rVV10": {"on_each_member's_sign": {"agree": 4, "disagree": 0}, "on_each_pair's_order": {"agree": 3, "disagree": 2, "too_close_to_tell": 1}, "mean_difference": -0.59, "mean_absolute_difference_as_percent_of_the_mean_size": 48.6, "mean_absolute_difference_in_changes_between_members_as_percent_of_their_mean_size": 14.8}}}]}